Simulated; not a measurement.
{"material": "amorphous SiO₂/largely crystalline HfO₂ with an oxide layer of 75% Lu and 25% Pm", "family": "dipole layers between amorphous silica and largely crystalline hafnia", "design": {"dopant": "Pm", "codopant": "Lu", "share": 75}, "added_cations_1e14_per_cm2": {"Lu": 5.44, "Pm": 1.81}, "method": "Learned potentials made this structure. NEP89 quenched the two films, and PET-MAD relaxed them, and then, with every mass set to 25 u, melted the middle of the stack at 5000 K, held it at 3200 K for 4.5 ps, cooled it to 1400 K in 9 ps and then to 100 K, and relaxed it. r²SCAN in our DFT code at 500 eV (PAW, Γ point, dipole correction) then relaxed it for up to 12 steps, towards 0.12 eV/Å. Atoms tagged 0 stayed where the potentials put them, and those tagged 2 moved as one body. The undoped stacks' and crystalline oxides' values were calculated beforehand in our DFT code, with the same PAW files. A threshold shift is the vacuum step of a blank, which is the same stack with a layer of HfO₂, less this stack's. The learned potential is poor for open 4f shells, so it melted La in place of Pm, and only the DFT relaxation tells the two apart. There Pm is trivalent, with its 4f electrons held in the core, so their levels are left out of the gap.", "check_against_measurements": "This method missed its check: for six elements, differences between mean shifts were 0.32 V off, where 0.25 was allowed and predicting no change gives 0.44. That supports a large change's direction, and not its size. The other quantities are unchecked. No measured shift was compared for Lu. No measured shift was compared for Pm.", "limits": "There is no silicon channel, gate metal or fixed charge, and the layer was put at the interface by hand. The potentials have no explicit long-range electrostatics. PET-MAD's energies favour large dipoles more than r²SCAN's do, so it probably exaggerates differences between layers. The slab's free faces can set its gap. The melt's height is fixed by an assumed volume for each oxide, which the added thickness mostly repeats.", "note": "This is one small glass. Its step scatters from glass to glass by 0.6 to 1.2 V, depending on the layer, so only the mean of many is a prediction. A state's shares are as our DFT code divides it among the atoms, and another division would give other shares.", "caution": "Some of these results are doubtful; see the notes after them.", "zero_of_the_shifts": "The blank only adds HfO₂ to HfO₂, which should shift nothing, yet its vacuum step lies 0.26 ± 0.05 V from that of the stack with no layer, for an unknown cause. So the zero of these shifts is unsure by about that much, and those from the blank were mostly more negative than the measured ones.", "threshold_shift_of_all_cells_V": {"mean": -0.288, "standard_error": 0.068, "cells": 128, "mean_from_the_stack_with_no_layer": -0.024}, "r2SCAN": {"vacuum_step_hafnia_less_silica_eV": -3.11, "slab_gap_eV": 2.878, "highest_filled_state_shares": {"O": 0.92, "Si": 0.02, "Hf": 0.0, "Lu": 0.05, "Pm": 0.01}, "lowest_empty_state_shares": {"O": 0.39, "Si": 0.0, "Hf": 0.61, "Lu": 0.0, "Pm": 0.0}, "threshold_shift_V": 1.465, "largest_force_left_eV_per_angstrom": 0.115, "dopants": {"Lu": {"effective_coordination_number": 4.79, "oxygen_bond_angstrom": 2.177, "share_of_its_oxygens_on_Si": 0.54, "share_of_its_oxygens_on_Hf": 0.46}, "Pm": {"effective_coordination_number": 4.94, "oxygen_bond_angstrom": 2.363, "share_of_its_oxygens_on_Si": 0.55, "share_of_its_oxygens_on_Hf": 0.55}}, "Si_O_Si_bridges": 39, "oxygens_on_one_Si": 18, "O_O_bonds": 0}, "structure_from_the_learned_potentials": {"cell_angstrom": [10.5, 10.5, 29.0], "elements": "O O O O O O Si Si Si O O O Si O Si Si Si Si O O O O O Si O O O Si O O Si O O O Si O O O Si O O Si O O O O O Si Si O Si O O O O O Si O O Si O Si O Si Si Si O O Si O O O O Hf Hf O Hf Hf O O Hf O O O Hf O O O O O O O Hf O Hf O O O O O Hf Hf O O O Hf Hf Hf O Hf O Hf O O O Hf O Hf O O O O O Hf O O O O O Hf O O Hf O Hf O O O Hf O O Hf Hf O O Lu Pm O Lu O O Pm O O Lu Lu O O O O O O Lu Lu", "tags": "11001100000011010001100001110101101101101100000100001011100001010101011112222112122221212122212121222122211211112112121221211112221211111111221211111111111111111111", "positions_angstrom": [[7.768, 6.447, 11.735], [3.065, 5.202, 10.603], [2.245, 6.961, 5.969], [9.739, 0.756, 5.182], [0.117, 10.481, 13.276], [5.838, 10.336, 10.633], [4.377, 3.445, 6.75], [8.325, 4.834, 6.53], [2.793, 5.748, 6.897], [3.972, 4.904, 6.118], [1.731, 2.239, 8.82], [9.006, 8.667, 5.51], [6.565, 3.954, 16.295], [5.788, 5.356, 15.9], [6.05, 4.673, 8.758], [5.87, 0.578, 12.105], [5.438, 9.182, 6.586], [8.047, 7.608, 6.307], [8.058, 1.578, 6.953], [3.567, 0.436, 9.403], [3.915, 7.71, 10.54], [2.16, 9.079, 7.719], [0.265, 2.458, 6.759], [9.608, 6.411, 8.541], [4.755, 3.789, 8.31], [6.803, 3.828, 9.937], [10.27, 5.431, 12.499], [9.944, 8.963, 13.56], [3.973, 8.956, 5.911], [5.925, 4.657, 12.373], [6.451, 1.424, 6.83], [7.216, 0.58, 12.967], [2.229, 9.215, 12.453], [10.213, 9.863, 7.389], [6.77, 5.944, 12.9], [2.402, 0.97, 13.837], [1.187, 9.284, 5.312], [5.496, 5.999, 9.452], [3.708, 3.117, 16.413], [9.506, 5.06, 7.643], [9.643, 6.21, 10.119], [1.682, 0.179, 12.605], [5.422, 9.258, 8.229], [1.712, 4.614, 7.369], [3.032, 2.526, 6.636], [6.487, 8.022, 6.18], [5.645, 2.652, 6.118], [3.896, 6.335, 9.743], [9.346, 2.083, 6.093], [3.34, 6.514, 8.209], [2.411, 8.58, 6.183], [6.914, 4.845, 7.377], [5.329, 2.874, 16.579], [8.411, 7.38, 7.916], [0.943, 10.047, 9.569], [4.779, 10.239, 13.017], [2.007, 0.827, 9.689], [0.404, 7.352, 8.312], [8.251, 6.157, 5.593], [1.647, 2.975, 7.391], [6.047, 0.08, 6.027], [9.397, 6.544, 11.69], [5.942, 1.275, 8.363], [6.633, 3.414, 11.513], [10.173, 9.781, 5.768], [5.155, 0.073, 9.18], [8.738, 3.546, 5.609], [9.734, 8.072, 12.206], [0.667, 8.96, 8.333], [5.579, 2.169, 11.733], [8.601, 9.217, 14.469], [3.325, 4.102, 15.216], [7.456, 7.095, 17.838], [2.08, 4.548, 22.286], [9.077, 4.541, 22.292], [0.328, 0.406, 21.994], [0.334, 7.131, 23.387], [7.261, 8.228, 19.581], [5.624, 9.612, 20.136], [7.331, 5.657, 22.007], [9.255, 0.303, 18.23], [7.331, 0.408, 22.001], [5.583, 5.987, 23.818], [0.313, 3.128, 21.803], [3.83, 1.878, 23.387], [2.35, 6.446, 16.535], [2.078, 0.738, 23.804], [0.474, 6.789, 18.337], [5.577, 3.176, 23.771], [1.991, 9.428, 20.033], [2.088, 8.431, 23.75], [3.847, 8.38, 21.798], [0.324, 1.879, 23.386], [3.871, 9.266, 18.061], [3.838, 7.133, 23.386], [8.776, 1.963, 19.296], [9.084, 8.428, 23.764], [7.466, 4.255, 17.722], [2.084, 5.991, 23.81], [2.072, 3.178, 23.753], [5.584, 9.793, 22.282], [2.172, 10.486, 18.187], [9.08, 0.733, 23.812], [3.833, 0.408, 21.992], [5.588, 8.429, 23.762], [7.257, 3.367, 19.637], [0.826, 7.872, 16.372], [5.583, 4.542, 22.294], [5.873, 2.027, 19.238], [4.023, 3.011, 19.699], [2.05, 3.962, 20.05], [1.983, 5.382, 18.33], [5.575, 0.733, 23.81], [9.05, 4.388, 20.108], [0.204, 9.266, 17.983], [7.327, 1.879, 23.394], [2.644, 6.691, 19.613], [9.079, 9.792, 22.285], [3.421, 3.914, 17.87], [9.086, 5.986, 23.816], [3.838, 3.129, 21.805], [5.636, 7.087, 19.69], [3.835, 5.655, 22.002], [3.96, 6.179, 15.108], [5.816, 0.127, 15.972], [5.537, 4.327, 20.192], [7.551, 3.13, 15.294], [9.071, 3.176, 23.77], [7.326, 3.126, 21.809], [2.082, 9.797, 22.278], [9.221, 9.614, 20.121], [0.33, 5.654, 22.001], [4.03, 8.133, 19.744], [3.066, 6.208, 13.39], [0.104, 3.029, 19.633], [0.226, 4.286, 18.084], [9.399, 0.869, 16.317], [7.48, 9.807, 18.154], [0.215, 8.222, 19.773], [8.997, 7.058, 19.823], [0.328, 8.378, 21.801], [7.336, 7.133, 23.393], [9.041, 5.893, 18.117], [7.337, 8.377, 21.804], [0.672, 1.336, 18.656], [4.004, 8.145, 12.505], [7.277, 7.565, 15.554], [4.138, 8.15, 15.131], [7.579, 0.8, 14.961], [1.874, 9.801, 16.253], [3.489, 1.238, 19.045], [2.08, 4.412, 12.429], [8.08, 3.207, 12.161], [9.535, 6.758, 16.344], [5.5, 0.24, 18.168], [0.854, 1.392, 15.248], [2.906, 1.687, 16.411], [5.734, 7.023, 13.503], [0.399, 3.087, 14.199], [7.823, 5.735, 14.152], [1.782, 1.198, 11.296], [0.484, 8.146, 14.501], [9.075, 4.004, 13.75], [3.875, 10.243, 15.044]]}, "structure_after_r2SCAN": {"cell_angstrom": [10.5, 10.5, 29.0], "elements": "O O O O O O Si Si Si O O O Si O Si Si Si Si O O O O O Si O O O Si O O Si O O O Si O O O Si O O Si O O O O O Si Si O Si O O O O O Si O O Si O Si O Si Si Si O O Si O O O O Hf Hf O Hf Hf O O Hf O O O Hf O O O O O O O Hf O Hf O O O O O Hf Hf O O O Hf Hf Hf O Hf O Hf O O O Hf O Hf O O O O O Hf O O O O O Hf O O Hf O Hf O O O Hf O O Hf Hf O O Lu Pm O Lu O O Pm O O Lu Lu O O O O O O Lu Lu", "tags": "11001100000011010001100001110101101101101100000100001011100001010101011112222112122221212122212121222122211211112112121221211112221211111111221211111111111111111111", "positions_angstrom": [[7.741, 6.749, 11.657], [3.062, 5.365, 10.658], [2.245, 6.961, 5.969], [9.739, 0.756, 5.182], [0.183, 10.74, 13.165], [5.825, 10.359, 10.605], [4.377, 3.445, 6.75], [8.325, 4.834, 6.53], [2.793, 5.748, 6.897], [3.972, 4.904, 6.118], [1.731, 2.239, 8.82], [9.006, 8.667, 5.51], [6.661, 4.31, 16.139], [5.888, 5.695, 15.761], [6.05, 4.673, 8.758], [5.992, 0.686, 12.008], [5.438, 9.182, 6.586], [8.047, 7.608, 6.307], [8.058, 1.578, 6.953], [3.564, 0.432, 9.377], [3.954, 7.851, 10.355], [2.16, 9.079, 7.719], [0.265, 2.458, 6.759], [9.608, 6.411, 8.541], [4.755, 3.789, 8.31], [6.895, 3.881, 9.914], [10.273, 5.808, 12.517], [9.972, 9.239, 13.416], [3.973, 8.956, 5.911], [6.045, 4.79, 12.327], [6.451, 1.424, 6.83], [7.402, 0.638, 12.748], [2.31, 9.391, 12.363], [10.213, 9.863, 7.389], [6.793, 6.138, 12.805], [2.522, 1.158, 13.714], [1.187, 9.284, 5.312], [5.496, 5.988, 9.478], [3.788, 3.546, 16.232], [9.506, 5.06, 7.643], [9.62, 6.274, 10.123], [1.766, 0.354, 12.518], [5.422, 9.258, 8.229], [1.712, 4.614, 7.369], [3.032, 2.526, 6.636], [6.487, 8.022, 6.18], [5.645, 2.652, 6.118], [3.911, 6.392, 9.719], [9.346, 2.083, 6.093], [3.34, 6.514, 8.209], [2.411, 8.58, 6.183], [6.914, 4.845, 7.377], [5.401, 3.254, 16.498], [8.411, 7.38, 7.916], [0.947, 10.046, 9.57], [4.913, 10.407, 12.976], [2.006, 0.836, 9.644], [0.404, 7.352, 8.312], [8.251, 6.157, 5.593], [1.647, 2.975, 7.391], [6.047, 0.08, 6.027], [9.371, 6.836, 11.62], [5.942, 1.275, 8.363], [6.75, 3.528, 11.495], [10.173, 9.781, 5.768], [5.139, 0.076, 9.143], [8.738, 3.546, 5.609], [9.705, 8.386, 12.047], [0.667, 8.96, 8.333], [5.708, 2.279, 11.706], [8.674, 9.472, 14.395], [3.459, 4.483, 14.98], [7.533, 7.621, 17.618], [2.216, 5.15, 22.021], [9.213, 5.144, 22.027], [0.464, 1.009, 21.73], [0.469, 7.734, 23.123], [7.363, 8.801, 19.315], [5.739, 10.206, 19.89], [7.467, 6.259, 21.742], [9.384, 0.84, 17.999], [7.467, 1.01, 21.736], [5.718, 6.59, 23.554], [0.448, 3.73, 21.538], [3.965, 2.481, 23.122], [2.438, 6.921, 16.326], [2.214, 1.341, 23.54], [0.546, 7.295, 18.123], [5.712, 3.778, 23.507], [2.121, 10.038, 19.785], [2.224, 9.034, 23.486], [3.983, 8.983, 21.534], [0.46, 2.482, 23.122], [4.026, 9.901, 17.795], [3.974, 7.736, 23.122], [8.917, 2.525, 19.061], [9.22, 9.031, 23.5], [7.592, 4.709, 17.5], [2.22, 6.594, 23.546], [2.207, 3.78, 23.488], [5.719, 10.395, 22.018], [2.3, 11.057, 17.934], [9.216, 1.336, 23.547], [3.968, 1.01, 21.728], [5.724, 9.032, 23.497], [7.391, 3.904, 19.416], [0.894, 8.31, 16.163], [5.718, 5.145, 22.03], [6.001, 2.568, 19.128], [4.162, 3.593, 19.453], [2.181, 4.576, 19.828], [2.086, 5.939, 18.119], [5.71, 1.335, 23.545], [9.183, 4.972, 19.855], [0.294, 9.789, 17.751], [7.463, 2.482, 23.129], [2.711, 7.339, 19.361], [9.215, 10.395, 22.02], [3.489, 4.44, 17.62], [9.222, 6.588, 23.551], [3.973, 3.731, 21.541], [5.722, 7.686, 19.453], [3.971, 6.258, 21.737], [4.12, 6.577, 14.976], [5.952, 0.618, 15.748], [5.68, 4.922, 19.929], [7.622, 3.436, 15.169], [9.206, 3.779, 23.505], [7.461, 3.728, 21.544], [2.217, 10.4, 22.014], [9.376, 10.205, 19.889], [0.465, 6.256, 21.736], [4.136, 8.753, 19.476], [3.088, 6.731, 13.349], [0.227, 3.579, 19.366], [0.358, 4.807, 17.834], [9.536, 1.297, 16.063], [7.599, 10.395, 17.942], [0.344, 8.768, 19.517], [9.098, 7.658, 19.593], [0.463, 8.981, 21.537], [7.471, 7.736, 23.129], [9.116, 6.416, 17.915], [7.473, 8.98, 21.539], [0.787, 1.887, 18.397], [4.121, 8.418, 12.24], [7.267, 7.867, 15.35], [4.662, 8.448, 15.322], [7.726, 1.092, 14.721], [2.002, 10.159, 16.05], [3.601, 1.832, 18.827], [2.013, 4.953, 12.536], [8.189, 3.355, 12.192], [9.589, 7.161, 16.138], [5.636, 0.868, 17.911], [0.991, 1.758, 15.035], [2.96, 2.127, 16.261], [5.706, 7.184, 13.381], [0.578, 3.49, 14.023], [7.86, 6.022, 14.054], [1.803, 1.3, 11.205], [0.561, 8.417, 14.293], [9.167, 4.313, 13.706], [4.059, 10.47, 14.956]]}, "notes_on_the_results": {"known_limit": "Where our DFT code holds a lanthanide's 4f shell in the core, it uses pslibrary's PAW files with an added f projector. That projector was set by agreement with VASP, so a repeat in VASP isn't wholly independent. "}, "run_times": ["melt and quench of 2 cells with the learned potential PET-MAD, 64 runs (164 atoms): 2,552 to 5,030 s each on 4 vCPUs (AMD EPYC, Intel Xeon).", "r²SCAN relaxation in our DFT code, 128 runs (164 atoms): 147 to 1,136 s each on 16 vCPUs (AMD EPYC, Intel Xeon).", "HSE06 single point in our DFT code, 4 runs (164 atoms): 464 to 1,301 s each on 16 vCPUs (AMD EPYC, Intel Xeon)."]}